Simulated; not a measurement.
{"formula": "LaMgIr", "space_group": "P-62m", "property": "Bader charges", "method": {"name": "r²SCAN, with Bader's analysis of the density", "program": "our DFT code", "known_error": "In our tests on over 100 crystals, our DFT code's and VASP's mean charges of an element differed by 0.01 e in the median, and by about 0.3 e at most, in perchlorates, where our DFT code's match a calculation with all the electrons."}, "notes": ["Sites are numbered by element in the order of the structure's list, and are given only where an element's atoms differ by 0.05 e or more.", "A Bader charge is not an oxidation state: in a salt it's usually smaller, and in an alloy it also counts how the atoms share the space.", "Our own script averages the atoms' charges, and gives any maximum of the density on a bond between two like atoms of a non-metal or metalloid to those atoms.", "Electrons between the atoms, as in an electride, count as an atom's unless the density has a maximum there.", "The values leave out spin–orbit coupling."], "caution": "The crystal's structure or ground state is in some doubt; see the notes after the results.", "values": {"mean_charges_e": {"La": 1.33, "Mg": 1.42, "Ir": -2.76}, "charges_of_unlike_sites_e": {"Ir1": -3.43, "Ir2": -2.42}, "mean_basin_volumes_Å3": {"La": 22.4, "Mg": 7.3, "Ir": 37.6}}, "structure": {"cell": {"a": 7.462, "c": 4.191}, "sites": [["La", "3f", 0.4146, 0, 0], ["Mg", "3g", 0.764, 0, 0.5], ["Ir", "1a", 0, 0, 0], ["Ir", "2d", "1/3", "2/3", 0.5]], "relaxed_in": "r²SCAN", "starting_structure": "a calculated one from the Open Quantum Materials Database"}, "ground_state": {"method": "r²SCAN", "program": "our DFT code", "energy_above_hull_meV_per_atom": 11, "magnetic_order": "none"}, "notes_on_the_results": {"notes": ["The remaining notes are on the crystal's structure and ground state.", "The crystal lies 11 meV per atom above another structure of this formula, one built by analogy with a form of LaMgRh, in space group Pnma."]}, "run_times": {"this_property": ["Our DFT code, r²SCAN single point with Bader charges (9 atoms, 588 k-points): 41 s on 4 vCPUs (Intel Xeon)."]}}